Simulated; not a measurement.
{"formula": "Ga2AlAsTe3", "space_group": "Cm", "property": "refractive index and optical absorption", "method": {"name": "r²SCAN+rVV10 by independent particles, moved to HSE06's gap, without excitons, local fields, phonons or spin–orbit coupling", "program": "dft", "known_error": "In our tests on 54 crystals with direct gaps over 1.2 eV, it missed the refractive index measured below the gap by 3% on average, while Abbe numbers were about a quarter too high, and absorption near the edge was often only half the measured."}, "notes": ["If p, d or f levels of Te form a band edge, spin–orbit coupling mixes them, which can brighten a weak or forbidden transition, though not one that parity forbids, and can shrink the spread between polarisations."], "caution": "Some of these results are doubtful; see the notes after them.", "structure": {"cell": {"a": 13.682, "b": 4.105, "c": 7.17, "beta": 99.07}, "sites": [["Ga", "2a", 0, 0, 0], ["Ga", "2a", 0.2523, 0, 0.7583], ["Al", "2a", 0.4989, 0, 0.5317], ["As", "2a", 0.0681, 0, 0.7024], ["Te", "2a", 0.311, 0, 0.4396], ["Te", "2a", 0.5772, 0, 0.2088], ["Te", "2a", 0.8075, 0, 0.9878]], "relaxed_in": "r²SCAN+rVV10", "starting_structure": "a calculated one, made by putting other elements into a structure from the Materials Project or the Crystallography Open Database and relaxing it with the learned potential PET-OMat"}, "values": {"refractive_index_at_long_wavelengths": 3.09, "electronic_permittivity": 9.53, "refractive_index_at_589_nm": 3.6, "refractive_index_at_589_nm_by_polarisation": {"along b": 3.32, "at 34° from a": 3.7, "at 43° from c": 3.76}, "birefringence_at_long_wavelengths": 0.099, "birefringence_at_589_nm": 0.443, "abbe_number": null, "onset_of_direct_absorption_at_1_per_μm_eV": 1.48, "onset_above_band_gap_eV": 0.65, "onset_of_direct_absorption_at_10_per_μm_eV": 2.44, "direct_absorption_at_589_nm_per_μm": 4.3, "efficiency_of_an_ideal_solar_cell_0.5_μm_thick_by_direct_absorption_percent": 18.8}, "ground_state": {"method": "r²SCAN+rVV10", "program": "dft", "energy_above_hull_meV_per_atom": 23, "magnetic_order": "none"}, "notes_on_the_results": {"notes": ["Every transition is moved up by 0.37 eV, which makes the least direct gap 0.84 eV, as in HSE06. That is also its band gap.", "The transition across r²SCAN+rVV10's least direct gap, at Γ, is weak: its Kane energy 2|p|²/m is 0.13 eV, as a mean over polarisations. The first transition at that point whose mean Kane energy is 1 eV or more lies 0.63 eV higher.", "Direct absorption that is under 1 per μm, but can still matter in a thick piece, begins at the least direct gap of 0.84 eV.", "Some polarisation reaches 1 per μm at 0.97 eV, and at 1.77 eV all of them do, a spread of 0.80 eV. The first polarisation lies along b and the last at 32° from a, 90° apart. In between, the strongest absorption falls back to 1.4 per μm, at 1.34 eV.", "Up to 8 eV, the mean ε₂, smoothed, has a peak of 16 at 4.4 eV.", "Light of 589 nm lies above the direct gap, so the index there is the real part of a complex one, which we haven't tested and which can change fast with the wavelength. The mean index rises by 0.4080 from 656 to 486 nm, for an Abbe number of 6.4, which doesn't count, since the crystal absorbs at or near those wavelengths.", "Sunlight (AM1.5G) offers 52.6 mA/cm² above the band gap of 0.84 eV, of which a film 500 nm thick on a mirror, with no reflection at its front, absorbs 37.6. With only the radiative loss of a perfect absorber with that gap, a film's efficiency would be 18.8%.", "Spin–orbit coupling, which is left out, narrows the least direct gap by 0.10 eV, and may move the onsets by as much.", "The onsets share the error of HSE06's gap. In our tests on 27 semiconductors to which it gave under 1 eV, HSE06 missed the measured gap by 0.2 eV on average.", "The remaining notes are on the crystal's structure and ground state.", "In r²SCAN+rVV10, a gap as narrow as this crystal's is often half the real one, or less."]}, "run_times": {"this_property": ["HSE06 single point with band energies (7 atoms, 80 k-points, bands at 5 k-points): 27 s on 16 vCPUs (AMD EPYC).", "r²SCAN+rVV10 single point with independent-particle optics, 2 runs (7 atoms, 160 k-points): 60 s (1 k-point for the optics, 10 empty bands) and 13 min (36 empty bands) on 4 vCPUs (AMD EPYC).", "Together these used 64 vCPU-minutes."]}}